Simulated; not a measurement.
{"formula": "LiHoGe", "space_group": "P-62m", "property": "Seebeck coefficient against doping and temperature", "of": {"carriers": "electrons"}, "method": {"name": "Boltzmann equation at a constant relaxation time, on HSE06's bands without spin–orbit coupling, as our own script fitted them to its levels and r²SCAN's", "program": "Our DFT code and BoltzTraP2 26.3.1", "known_error": "In our tests on five undoped semimetals at 300 K, it had the wrong sign in two, and missed the measured coefficients by 8 to 79 μV/K, while it gave another, Fe₂VAl, a false gap of about 1 eV. In later tests with our DFT code on ScAs and WSi₂, whose bands overlap by over 1 eV, it had the right signs, and missed their small coefficients by up to 7 μV/K. Our only test on a doped crystal whose bands overlap by over 0.1 eV in r²SCAN was Cu₃SbSe₄, which is really a semiconductor, and there it missed measured coefficients by up to 370 μV/K. Those tests were with spin–orbit coupling."}, "notes": ["BoltzTraP2 interpolated the bands from 275 k-points that symmetry leaves distinct, and misses further points near the edges by about 2 meV.", "Each mass is that of one parabolic band with as many electrons and the same conductivity or Seebeck coefficient. Those are of the electrons alone, and count the undoped crystal's own among them.", "The values without an axis are for grains of all orientations side by side.", "While one sign of carrier conducts, the coefficient depends on how the relaxation time changes with energy, and not on its length. The second set of values has scattering in proportion to the density of states, which in doped crystals missed measurements by more, nearly always falling short, and sometimes had the wrong sign. Among undoped semimetals it had the measured sign in CoSi, NbP, NbAs, TaAs and ScAs, but on r²SCAN's bands not in Fe₂VAl.", "Doping only moves the Fermi level in the static crystal's bands, which is crude at 10²¹ per cm³. Phonon drag and polarons are left out, and whether the crystal can be so doped or so heated isn't calculated.", "The remaining notes are on the crystal's structure and ground state.", "Ho is calculated as trivalent, with its 4f electrons held in the core, so their moment and levels are left out. Its PAW file is pslibrary's, regenerated with an added f projector that was set by agreement with VASP."], "caution": "Some of these results are doubtful; see the notes after them.", "structure": {"cell": {"a": 7.019, "c": 4.212}, "sites": [["Li", "3f", 0.233, 0, 0], ["Ho", "3g", 0.5768, 0, 0.5], ["Ge", "1b", 0, 0, 0.5], ["Ge", "2c", "1/3", "2/3", 0]], "relaxed_in": "r²SCAN", "starting_structure": "a calculated one from the Materials Project"}, "values": {"net_doping_per_cm3": [1e+18, 1e+19, 1e+20, 1e+21], "seebeck_coefficient_microvolt_per_K": {"300 K": [-32, -33, -37, -11], "600 K": [-32, -36, -56, -23], "900 K": [-26, -29, -51, -37]}, "seebeck_coefficient_with_scattering_by_density_of_states_microvolt_per_K": {"300 K": [-36, -35, -26, 11], "600 K": [-50, -49, -39, 11], "900 K": [-48, -48, -42, 10]}, "seebeck_coefficient_by_axis_microvolt_per_K": {"a": {"300 K": [14, 12, -17, 9], "600 K": [32, 29, -9, 4], "900 K": [53, 50, 18, -17]}, "c": {"300 K": [-53, -52, -43, -14], "600 K": [-61, -63, -70, -28], "900 K": [-60, -62, -75, -41]}}, "conductivity_over_relaxation_time_1e18_per_ohm_m_s": {"300 K": [15, 15, 21, 68], "600 K": [18, 19, 23, 66], "900 K": [23, 24, 26, 64]}, "conductivity_over_relaxation_time_by_axis_1e18_per_ohm_m_s": {"a": {"300 K": [7.1, 7.0, 7.2, 16], "600 K": [8.5, 8.4, 8.3, 15], "900 K": [11, 10, 10, 15]}, "c": {"300 K": [31, 32, 49, 170], "600 K": [38, 39, 52, 170], "900 K": [49, 50, 59, 160]}}, "undoped_seebeck_coefficient_microvolt_per_K": {"300 K": -31, "600 K": -32, "900 K": -26}, "undoped_seebeck_coefficient_with_scattering_by_density_of_states_microvolt_per_K": {"300 K": -36, "600 K": -50, "900 K": -48}, "undoped_seebeck_coefficient_by_axis_microvolt_per_K": {"a": {"300 K": 14, "600 K": 33, "900 K": 53}, "c": {"300 K": -53, "600 K": -61, "900 K": -60}}, "undoped_conductivity_over_relaxation_time_1e18_per_ohm_m_s": {"300 K": 15, "600 K": 18, "900 K": 23}, "undoped_conductivity_over_relaxation_time_by_axis_1e18_per_ohm_m_s": {"a": {"300 K": 7.1, "600 K": 8.5, "900 K": 11}, "c": {"300 K": 31, "600 K": 38, "900 K": 49}}, "undoped_carriers_of_each_sign_per_cm3": {"300 K": 4e+19, "600 K": 6.7e+19, "900 K": 1.1e+20}, "fermi_level_above_the_conduction_band_bottom_eV": {"300 K": [0.09, 0.1, 0.16, 0.52], "600 K": [0.1, 0.11, 0.16, 0.51], "900 K": [0.11, 0.12, 0.16, 0.5]}, "conductivity_mass_in_electron_masses": {"300 K": [0.098, 0.1, 0.15, 0.42], "600 K": [0.14, 0.14, 0.17, 0.43], "900 K": [0.19, 0.19, 0.21, 0.44]}, "seebeck_mass_in_electron_masses": {"300 K": [0.32, 0.32, 0.35, 0.36], "600 K": [0.36, 0.37, 0.39, 0.39], "900 K": [0.4, 0.4, 0.41, 0.42]}, "highest_power_factor_over_relaxation_time_1e10_W_per_m_K2_s": {"300 K": 3.5, "600 K": 9.9, "900 K": 15}, "doping_at_that_power_factor_per_cm3": {"300 K": 2e+20, "600 K": 3e+20, "900 K": 4e+20}, "seebeck_coefficient_at_that_power_factor_microvolt_per_K": {"300 K": -36, "600 K": -55, "900 K": -61}, "overlap_of_these_bands_eV": 0.17}, "ground_state": {"method": "r²SCAN", "program": "our DFT code", "energy_above_hull_meV_per_atom": 0, "magnetic_order_without_4f_moments": "none"}, "notes_on_the_results": {"notes": ["The bands are r²SCAN's, corrected by a fit to HSE06's own levels at 77 k-points. Near the edges the fit misses a point that is left out of it by about 12 meV, on average.", "The bands have an overlap of 0.17 eV, against an overlap of 0.18 eV in r²SCAN. A narrow gap or an overlap can change much with the method, and these results with it. The 4f electrons of Ho are held in the core. That leaves out their moments, which would scatter the carriers, and their levels, which may lie in the gap and trap them.", "Within 0.3 eV of their bottom, the conduction bands have minima at a point near k = (0.15, 0.12, 0) (6 valleys). Here k is in the reciprocal axes of the conventional cell. Near the valence band's top the fit misses one of HSE06's own levels by 58 meV. Valleys with a barrier of under 15 meV between them count as one.", "These bands leave out spin–orbit coupling, which our DFT code can't give with the PAW files that we made to hold 4f in the core. It would change the coefficient wherever it splits or moves a band's edge. In VASP's r²SCAN, the bands have an overlap of 0.18 eV with it, and an overlap of 0.16 eV without.", "If the real crystal has a gap, even HSE06 may leave it too narrow or closed, since the structure was relaxed without one, which can move the bonds that set it.", "The undoped crystal's own electrons and holes change the coefficient by 10 μV/K or more up to 10²⁰ per cm³ at 300 K, up to 10²⁰ at 600 K and up to 10²⁰ at 900 K, and the second set's often at heavier doping and lower temperature too. Those values hang on the overlap, and on giving electrons and holes the same relaxation time.", "The undoped values hang on the overlap, and the coefficient above all on the assumption that electrons and holes have the same relaxation time.", "The highest power factor is sought among the dopings of 10¹⁷ to 10²¹ per cm³ that give the coefficient the carriers' own sign, and leave the Fermi level within 0.5 eV of the overlap. At 300, 600 and 900 K its coefficient is under 100 μV/K in size, so the carriers' own conduction of heat would leave a poor thermoelectric.", "The remaining notes are on the crystal's structure and ground state.", "Learned potentials relaxed some other structures of this formula and put them higher, and DFT didn't calculate them, so one may still be lower.", "The ground state's bands, in r²SCAN, touch or overlap only slightly, and that functional can close a real gap."]}, "run_times": {"this_property": ["Our DFT code, r²SCAN single point with band energies, 5 runs (9 atoms, 360 k-points): from 26 s (bands at 9 k-points) to 43 s (bands at 73 k-points) on 4 vCPUs (Intel Xeon), summing to 2.6 min.", "Our DFT code, r²SCAN single point with band energies (9 atoms, 360 k-points, bands at 184 k-points): 21 s on 16 vCPUs (Intel Xeon).", "Gaussian-process model of a hybrid's correction to the bands, 4 runs: 1 to 2 s each on 4 vCPUs (AMD EPYC), summing to 6 s.", "Our DFT code, HSE06 single point with band energies, 3 runs (9 atoms, 45 k-points, light settings): from 1.8 min (bands at 20 k-points) to 4.9 min (bands at 28 k-points) on 16 vCPUs, summing to 11 min.", "BoltzTraP2, band interpolation and Boltzmann transport (9 atoms, 9 bands, 275 irreducible k-points): 14 s on 4 vCPUs (AMD EPYC).", "BoltzTraP2, band interpolation and search for valleys (9 atoms, 9 bands, 275 irreducible k-points): 10 s on 4 vCPUs (AMD EPYC).", "Together these used 3.2 vCPU-hours."]}}